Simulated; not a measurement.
{"formula": "WNi6Cu", "space_group": "P4/mmm", "property": "magnetic moments under pressure", "method": {"name": "r²SCAN, from cells of slightly less and more volume with the shape and atoms relaxed, at 0 K", "program": "dft", "known_error": "In our tests of r²SCAN on three strongly magnetic metals, the net moment's fall with pressure was within 12% of the measured one in two of them, but three times too small in YFe₂, and in 29 crystals whose d ln m/d ln V was 1 or more, another meta-GGA found no magnetic order in half, and typically differed by a factor of two in the rest."}, "notes": ["The values leave out spin–orbit coupling."], "caution": "The crystal's structure or ground state is in some doubt; see the notes after the results.", "values": {"log_moment_slope_with_log_volume": 2.33, "hydrostatic_bulk_modulus_GPa": 235}, "structure": {"cell": {"a": 3.573, "c": 6.972}, "sites": [["W", "1a", 0, 0, 0], ["Ni", "1c", 0.5, 0.5, 0], ["Ni", "1d", 0.5, 0.5, 0.5], ["Ni", "4i", 0, 0.5, 0.251], ["Cu", "1b", 0, 0, 0.5]], "relaxed_in": "r²SCAN", "starting_structure": "a calculated one from the Alexandria database"}, "ground_state": {"method": "r²SCAN", "program": "dft", "energy_above_hull_meV_per_atom": 12, "magnetic_order": "ferromagnetic"}, "notes_on_the_results": {"notes": ["With 2% less and more volume (steps of 0.02 in ln V), and the shape and atoms relaxed, in the same magnetic order, the pressure changes by +4.93 and −4.47 GPa, which is a bulk modulus of 235 GPa. Each 1% of volume changes a by 0.32% and c by 0.35%.", "The integral of the spin density's size, which is 0.08 μB per atom, changes by −4.67% when squeezed and by +4.64% when stretched, so d ln m/d ln V is 2.33. The net moment changes by −0.013 and +0.012 μB per formula unit.", "The remaining notes are on the crystal's structure and ground state.", "DFT often gives a metal weak moments that the real one lacks, so this one's may not be real."]}, "run_times": {"this_property": ["r²SCAN relaxation in a fixed cell, 7 runs (8 atoms, 968 k-points, spin-polarised): from 12 s (1 step) to 22 s (3 steps) on 16 vCPUs (AMD EPYC), summing to 1.9 min."]}}